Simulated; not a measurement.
{"material": "amorphous Zn₀.₉Al₀.₁O₁.₀₅ on GaN", "family": "amorphous insulators on GaN and silicon carbide", "design": {"channel": "GaN", "host": "Zn", "guest": "Al", "share": 0.1, "nitrogen": 0}, "what": "one cell of amorphous Zn₀.₉Al₀.₁O₁.₀₅", "formula": "Al6Zn58O67", "method": "Quenched from the melt with the learned potential PET-MAD, which also gave the vibrations, and relaxed with its cell in r²SCAN (our DFT code). The gap with vibrations is from one snapshot, so its difference from the gap at rest is noisy. A gap is at Γ. It passes over one filled level for every 20 anions, and up to as many empty ones that are spread over fewer than ten atoms. The optical permittivity is from r²SCAN in VASP.", "check_against_measurements": {"summary": "Barriers for holes were compared with 18 photoemission values from three groups, mostly of simple oxides on GaN. A change of insulator within one group's values was 0.63 eV off, against 1.03 eV for predicting no change, but among the metal oxides alone it was hardly better than predicting no change. Barriers for electrons failed the same check (1.6 eV off, no better than no change), and oxynitrides, the interface's own dipole and the other properties are unchecked.", "properties": {"barrier for holes": {"bar": "missed, with an error in a change of 0.63 eV, where 0.5 was allowed and predicting no change gives 1.03", "least_change_taken_as_resolved": "0.65 eV"}}, "failed": {"barrier for electrons": "an error in a change of 1.63 eV, against a bar of 0.50 and 1.60 for predicting no change"}}, "known_limit": "Against 12 measured cases on GaN and SiC, ten of this method's conduction edges were within about 0.8 eV, as often high as low. MgO's was about 3 eV too low, and that of an oxide of Al and Ti 1.5 eV too high. So a change in the barrier for electrons between insulators was no better than predicting none.", "caveats": ["By our own rule, a cell is partly crystallised if its cations' strongest Bragg peak is over half a perfect crystal's. Glassy ones have 0.15 to 0.4 of it, and some lie between.", "The hybrid's gaps of these glasses can miss those of real films by about 2 eV either way. Silica's is 9.9 eV against a measured 8.9 (Afanas'ev and Stesmans, 2000), and MgO's barriers on GaN are 2.3 eV for holes and 0.1 for electrons, against a measured 1.2 and 2.8 (Supardan and colleagues, 2019)."], "quench_ps": 15.9, "partly_crystallised": false, "density_g_cm3": 5.196, "optical_permittivity_zz": 3.812, "gap_ev": {"r2scan": 1.286, "hse06": 2.497, "dielectric_dependent_pbe0": 3.339, "dielectric_dependent_pbe0_with_vibrations": 3.274}, "cations": {"Al": {"anions_around": 4.0, "median_bond_angstrom": 1.762}, "Zn": {"anions_around": 3.983, "median_bond_angstrom": 1.982}}, "largest_force_left_ev_angstrom": 0.025, "structure_from_learned_potential": {"lattice_angstrom": [[11.742, 0.0, 0.0], [0.0, 11.742, 0.0], [0.0, 0.0, 11.742]], "sites_fractional": [["O", 0.6337, 0.1665, 0.357], ["O", 0.5043, 0.933, 0.4112], ["Al", 0.8164, 0.4817, 0.9075], ["O", 0.577, 0.3971, 0.2024], ["O", 0.0182, 0.7838, 0.8326], ["Zn", 0.9624, 0.4768, 0.0979], ["O", 0.677, 0.9041, 0.21], ["Zn", 0.3297, 0.6193, 0.2922], ["O", 0.6339, 0.1064, 0.7747], ["Zn", 0.5923, 0.5454, 0.7983], ["O", 0.7981, 0.2138, 0.159], ["Zn", 0.9634, 0.7219, 0.5122], ["Zn", 0.7286, 0.6623, 0.0935], ["Zn", 0.3002, 0.3724, 0.4576], ["O", 0.6655, 0.7727, 0.4803], ["Al", 0.5645, 0.8783, 0.1023], ["O", 0.0516, 0.2713, 0.6976], ["Zn", 0.4612, 0.6204, 0.048], ["Zn", 0.6884, 0.8426, 0.8932], ["O", 0.9273, 0.873, 0.5573], ["Zn", 0.0799, 0.9461, 0.1869], ["Al", 0.9809, 0.3323, 0.5784], ["Zn", 0.6203, 0.0087, 0.3268], ["Zn", 0.0856, 0.1036, 0.6748], ["O", 0.2523, 0.4547, 0.3268], ["O", 0.1854, 0.6206, 0.9245], ["Zn", 0.1695, 0.6224, 0.087], ["O", 0.6082, 0.7149, 0.804], ["O", 0.338, 0.5721, 0.1317], ["Zn", 0.5263, 0.3725, 0.608], ["Zn", 0.0928, 0.5129, 0.336], ["O", 0.9689, 0.6186, 0.3932], ["O", 0.4727, 0.3562, 0.4517], ["O", 0.078, 0.41, 0.493], ["O", 0.9574, 0.9952, 0.0888], ["O", 0.5942, 0.2608, 0.9948], ["Zn", 0.552, 0.4655, 0.3489], ["O", 0.2317, 0.7882, 0.7353], ["Zn", 0.7653, 0.7152, 0.7416], ["Zn", 0.1731, 0.778, 0.3592], ["Zn", 0.2731, 0.9406, 0.7979], ["Zn", 0.8204, 0.9145, 0.1226], ["O", 0.6983, 0.4248, 0.8378], ["Zn", 0.3721, 0.1843, 0.6809], ["Zn", 0.6863, 0.6116, 0.5347], ["Zn", 0.0514, 0.0166, 0.9382], ["Zn", 0.9724, 0.2632, 0.8495], ["O", 0.1988, 0.9438, 0.9452], ["O", 0.8319, 0.6568, 0.6067], ["O", 0.4897, 0.1205, 0.5767], ["O", 0.0866, 0.1856, 0.9526], ["O", 0.2926, 0.4806, 0.5971], ["O", 0.5664, 0.5373, 0.6325], ["Zn", 0.7577, 0.8852, 0.5695], ["Zn", 0.2406, 0.1595, 0.2423], ["Zn", 0.2416, 0.1826, 0.8896], ["O", 0.6015, 0.9491, 0.9751], ["Zn", 0.6366, 0.2747, 0.8136], ["O", 0.7967, 0.7959, 0.0112], ["O", 0.0885, 0.5775, 0.7209], ["Zn", 0.2296, 0.0941, 0.4878], ["O", 0.0717, 0.2059, 0.2352], ["Zn", 0.8372, 0.5342, 0.3318], ["O", 0.8779, 0.415, 0.645], ["Zn", 0.4876, 0.7826, 0.7229], ["Zn", 0.9965, 0.3044, 0.3445], ["Zn", 0.9772, 0.7058, 0.2421], ["O", 0.31, 0.2614, 0.1276], ["Zn", 0.8033, 0.0559, 0.7881], ["Zn", 0.9571, 0.8811, 0.7206], ["O", 0.1544, 0.7165, 0.5182], ["O", 0.9532, 0.4172, 0.9266], ["Al", 0.63, 0.1325, 0.6265], ["O", 0.0699, 0.0872, 0.5121], ["O", 0.468, 0.3062, 0.7514], ["O", 0.385, 0.1102, 0.9463], ["O", 0.1512, 0.6512, 0.2492], ["O", 0.9499, 0.4361, 0.2568], ["O", 0.9773, 0.0328, 0.7848], ["O", 0.5711, 0.7283, 0.0857], ["O", 0.7609, 0.507, 0.0466], ["Zn", 0.391, 0.4068, 0.8583], ["O", 0.9886, 0.6433, 0.0857], ["Zn", 0.4193, 0.5742, 0.5552], ["Zn", 0.1261, 0.4655, 0.9072], ["Zn", 0.4753, 0.1937, 0.4201], ["Zn", 0.7126, 0.781, 0.3278], ["O", 0.3337, 0.7863, 0.3374], ["O", 0.8477, 0.6129, 0.8437], ["O", 0.8209, 0.1999, 0.8674], ["O", 0.4052, 0.7416, 0.5854], ["O", 0.8908, 0.2694, 0.4684], ["Al", 0.1368, 0.6962, 0.806], ["Zn", 0.364, 0.9474, 0.298], ["O", 0.1334, 0.4334, 0.0791], ["Zn", 0.1114, 0.2725, 0.0867], ["O", 0.7982, 0.6786, 0.2438], ["O", 0.3417, 0.1138, 0.3634], ["Zn", 0.7549, 0.2063, 0.0094], ["O", 0.6646, 0.2767, 0.6152], ["O", 0.4943, 0.505, 0.9337], ["O", 0.4426, 0.9448, 0.1485], ["Zn", 0.7949, 0.1371, 0.4368], ["Zn", 0.6126, 0.4238, 0.0405], ["O", 0.275, 0.9379, 0.5431], ["O", 0.2394, 0.3564, 0.8434], ["Zn", 0.2861, 0.4187, 0.1672], ["O", 0.732, 0.047, 0.5614], ["O", 0.226, 0.0013, 0.1943], ["Zn", 0.924, 0.1219, 0.2061], ["O", 0.8654, 0.0331, 0.3322], ["Zn", 0.9333, 0.7181, 0.953], ["Zn", 0.482, 0.768, 0.4259], ["Zn", 0.6682, 0.271, 0.2349], ["Zn", 0.9285, 0.5547, 0.7026], ["Zn", 0.147, 0.5543, 0.5664], ["Zn", 0.2074, 0.3483, 0.6771], ["O", 0.2416, 0.0985, 0.7442], ["Zn", 0.3148, 0.9845, 0.0507], ["Zn", 0.4473, 0.2217, 0.0504], ["Zn", 0.9853, 0.9737, 0.4327], ["O", 0.7769, 0.8868, 0.7511], ["O", 0.4695, 0.6019, 0.3944], ["Zn", 0.4353, 0.966, 0.5639], ["Al", 0.2606, 0.7975, 0.5891], ["O", 0.2713, 0.2452, 0.56], ["O", 0.439, 0.9352, 0.7445], ["O", 0.7097, 0.4871, 0.4233], ["Zn", 0.5111, 0.0339, 0.8633], ["O", 0.0334, 0.8554, 0.3135], ["Zn", 0.7619, 0.3781, 0.5359]]}, "structure_after_r2scan": {"lattice_angstrom": [[11.446, -0.13, -0.106], [-0.13, 12.041, 0.095], [-0.106, 0.095, 11.657]], "sites_fractional": [["O", 0.6362, 0.1654, 0.3573], ["O", 0.5184, 0.9376, 0.4119], ["Al", 0.8115, 0.4814, 0.9094], ["O", 0.5673, 0.3943, 0.204], ["O", 0.023, 0.7794, 0.8278], ["Zn", 0.9728, 0.4787, 0.0917], ["O", 0.6782, 0.8981, 0.2075], ["Zn", 0.3324, 0.6251, 0.2957], ["O", 0.6355, 0.1074, 0.7783], ["Zn", 0.5924, 0.5427, 0.7965], ["O", 0.8143, 0.2331, 0.1802], ["Zn", 0.962, 0.7199, 0.5127], ["Zn", 0.721, 0.6609, 0.0862], ["Zn", 0.3003, 0.3738, 0.461], ["O", 0.6698, 0.7706, 0.4767], ["Al", 0.5608, 0.8762, 0.101], ["O", 0.0415, 0.2663, 0.6907], ["Zn", 0.4513, 0.6218, 0.0326], ["Zn", 0.6776, 0.836, 0.888], ["O", 0.9241, 0.8671, 0.5566], ["Zn", 0.0769, 0.9414, 0.1824], ["Al", 0.9806, 0.3409, 0.5713], ["Zn", 0.6499, 0.0077, 0.3316], ["Zn", 0.0741, 0.1055, 0.6693], ["O", 0.2524, 0.4554, 0.3301], ["O", 0.2064, 0.6283, 0.9321], ["Zn", 0.1777, 0.6227, 0.0936], ["O", 0.6006, 0.7082, 0.8031], ["O", 0.3456, 0.5697, 0.1396], ["Zn", 0.5274, 0.3701, 0.6092], ["Zn", 0.0929, 0.5113, 0.3492], ["O", 0.9674, 0.6187, 0.3936], ["O", 0.4739, 0.3525, 0.4504], ["O", 0.0904, 0.4261, 0.512], ["O", 0.9484, 0.9958, 0.0869], ["O", 0.6008, 0.2601, 0.0078], ["Zn", 0.544, 0.4679, 0.3465], ["O", 0.2467, 0.7862, 0.7404], ["Zn", 0.7628, 0.7127, 0.739], ["Zn", 0.1729, 0.7777, 0.3622], ["Zn", 0.2703, 0.9443, 0.7953], ["Zn", 0.8108, 0.9071, 0.1034], ["O", 0.6944, 0.42, 0.8371], ["Zn", 0.37, 0.1825, 0.6779], ["Zn", 0.6898, 0.6108, 0.5288], ["Zn", 0.0477, 0.0246, 0.9369], ["Zn", 0.9716, 0.2716, 0.8467], ["O", 0.1916, 0.944, 0.9422], ["O", 0.8354, 0.653, 0.6091], ["O", 0.4877, 0.1197, 0.5777], ["O", 0.0857, 0.1869, 0.9492], ["O", 0.3071, 0.4788, 0.6085], ["O", 0.574, 0.5306, 0.6301], ["Zn", 0.7512, 0.889, 0.5696], ["Zn", 0.2339, 0.1574, 0.2457], ["Zn", 0.2413, 0.1846, 0.8834], ["O", 0.6105, 0.948, 0.9766], ["Zn", 0.6409, 0.2691, 0.8231], ["O", 0.797, 0.7876, 0.0005], ["O", 0.0966, 0.5743, 0.7394], ["Zn", 0.2263, 0.0913, 0.4882], ["O", 0.0643, 0.2018, 0.2271], ["Zn", 0.8337, 0.5369, 0.3244], ["O", 0.878, 0.418, 0.6405], ["Zn", 0.4753, 0.7849, 0.7332], ["Zn", 0.957, 0.2985, 0.3031], ["Zn", 0.978, 0.7004, 0.24], ["O", 0.3079, 0.2631, 0.1326], ["Zn", 0.8006, 0.0579, 0.7933], ["Zn", 0.9519, 0.879, 0.7222], ["O", 0.1538, 0.7151, 0.5255], ["O", 0.9494, 0.4178, 0.9278], ["Al", 0.6312, 0.134, 0.629], ["O", 0.0619, 0.0802, 0.5066], ["O", 0.4697, 0.2995, 0.7527], ["O", 0.3853, 0.1139, 0.9483], ["O", 0.1561, 0.6518, 0.2558], ["O", 0.9525, 0.4473, 0.2524], ["O", 0.9683, 0.029, 0.7829], ["O", 0.5629, 0.7315, 0.0749], ["O", 0.7536, 0.5094, 0.0459], ["Zn", 0.3914, 0.4044, 0.8459], ["O", 0.9964, 0.6428, 0.0832], ["Zn", 0.4266, 0.5795, 0.5559], ["Zn", 0.1385, 0.4748, 0.9017], ["Zn", 0.4779, 0.1938, 0.4183], ["Zn", 0.7166, 0.7789, 0.3232], ["O", 0.3373, 0.7927, 0.3405], ["O", 0.8444, 0.6087, 0.8423], ["O", 0.8221, 0.1989, 0.8803], ["O", 0.4096, 0.7427, 0.5843], ["O", 0.8925, 0.2801, 0.4569], ["Al", 0.1468, 0.6986, 0.8133], ["Zn", 0.3698, 0.9514, 0.2984], ["O", 0.1408, 0.4324, 0.0723], ["Zn", 0.119, 0.2736, 0.0815], ["O", 0.7954, 0.6779, 0.2369], ["O", 0.341, 0.1095, 0.3649], ["Zn", 0.7698, 0.2205, 0.0261], ["O", 0.668, 0.2736, 0.6128], ["O", 0.489, 0.5026, 0.9306], ["O", 0.4401, 0.9434, 0.145], ["Zn", 0.802, 0.144, 0.4491], ["Zn", 0.6041, 0.4238, 0.0431], ["O", 0.274, 0.9365, 0.5452], ["O", 0.2344, 0.3546, 0.8375], ["Zn", 0.2917, 0.4184, 0.1733], ["O", 0.7371, 0.0501, 0.5707], ["O", 0.2233, 0.0044, 0.1927], ["Zn", 0.9168, 0.1051, 0.2097], ["O", 0.8434, 0.0289, 0.3402], ["Zn", 0.9353, 0.7133, 0.9488], ["Zn", 0.4894, 0.774, 0.4274], ["Zn", 0.6643, 0.2754, 0.241], ["Zn", 0.9313, 0.552, 0.7055], ["Zn", 0.1612, 0.5595, 0.5842], ["Zn", 0.2026, 0.345, 0.67], ["O", 0.2359, 0.0974, 0.7417], ["Zn", 0.3105, 0.9869, 0.049], ["Zn", 0.4467, 0.222, 0.0564], ["Zn", 0.9781, 0.964, 0.4304], ["O", 0.7695, 0.8794, 0.7473], ["O", 0.4748, 0.6067, 0.3947], ["Zn", 0.4399, 0.9674, 0.5588], ["Al", 0.2645, 0.7983, 0.5907], ["O", 0.2659, 0.2439, 0.5569], ["O", 0.4412, 0.937, 0.7487], ["O", 0.707, 0.489, 0.4182], ["Zn", 0.5112, 0.0347, 0.8699], ["O", 0.0289, 0.8527, 0.3111], ["Zn", 0.7558, 0.3828, 0.5325]]}, "run_times": ["r²SCAN and HSE06 on the channel's crystal in our DFT code (4 atoms): 11 s on 16 vCPUs (Intel Xeon).", "melt, quench and vibrations of the glass with PET-MAD, 6 runs (131 atoms): 2,830 to 7,394 s each on 4 vCPUs (AMD EPYC).", "r²SCAN relaxation of the glass in our DFT code, 6 runs (131 atoms): 247 to 919 s each on 16 vCPUs (AMD EPYC).", "levels of the glass in our DFT code, once with HSE06 and twice with dielectric-dependent PBE0, 6 runs (131 atoms): 426 to 666 s each on 16 vCPUs (AMD EPYC).", "melt and quench of the insulator on the channel with PET-MAD, 10 runs (331 atoms): 1,377 to 3,104 s each on 16 vCPUs (AMD EPYC).", "r²SCAN relaxation of the stack in our DFT code, 10 runs (421 atoms): 459 to 1,028 s each on 16 vCPUs (AMD EPYC, Intel Xeon)."]}